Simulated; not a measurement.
{"formula": "VO(AsO4)", "space_group": "Pnma", "property": "surface energy and band edges", "of": {"face": "(1 0 0)", "termination": "O, with O2As at 1.43 Å beneath it as cut"}, "method": {"name": "r²SCAN on a slab, with HSE06 for the band edges that are marked so", "program": "dft", "known_error": "In our tests on ten faces, ionisation energies were on average 0.4 eV off in HSE06 and 0.8 in r²SCAN, and up to 1.1 and 1.7 too low (MgO), and seven faces' affinities 0.3 and 0.4 eV off on average, and up to 0.9 and 1.2; the surface energy is untested."}, "notes": ["The band edges are the crystal's own, and leave out the face's states in the gap.", "The cut isn't flat, but goes round some atoms.", "The cut breaks 4.3 V–O (1.91 Å) bonds per nm², for the two new faces together.", "The slab is bare and stoichiometric. A learned potential (PET-OMat) chose its cut and starting positions, from which r²SCAN relaxed it, with its middle held. A reconstruction may have been missed.", "The remaining notes are on the crystal's structure and ground state.", "In our tests on thirteen oxides of pentavalent V, the gap in r²SCAN was from 13% narrower than the measured one to 30% wider, and more often wider."], "values": {"surface_energy_J_per_m2": 0.56, "ionisation_energy_eV": 9.16, "electron_affinity_eV": 6.89, "ionisation_energy_hse06_eV": 10.07, "electron_affinity_hse06_eV": 6.48, "gap_at_face_eV": 1.72, "filled_surface_states_above_valence_top_eV": 0.54, "tensile_surface_stress_averaged_over_directions_N_per_m": 1.6, "outer_atoms_move_out_from_slab_middle_A": {"O": 0.32}}, "structure": {"cell": {"a": 7.812, "b": 6.337, "c": 7.328}, "sites": [["V", "4c", 0.1714, 0.25, 0.2364], ["As", "4c", 0.3805, 0.25, 0.6184], ["O", "4c", 0.0632, 0.25, 0.0027], ["O", "4c", 0.2016, 0.25, 0.4871], ["O", "4c", 0.3627, 0.25, 0.1696], ["O", "8d", 0.1207, 0.5401, 0.2572]], "relaxed_in": "r²SCAN", "starting_structure": "a calculated one from the Materials Cloud three-dimensional crystals database, as copied in the data set Massive Atomic Diversity", "slab": {"atoms": 84, "thickness_A": 23.4, "surface_cell": {"a": 6.34, "b": 7.33, "gamma": 90.0}}}, "ground_state": {"method": "r²SCAN", "program": "dft", "energy_above_hull_meV_per_atom": 0, "magnetic_order": "none"}, "run_times": {"this_property": ["The learned potential PET-OMat, first guess at the structure, which DFT may not use (28 atoms): 10 s on 4 vCPUs (Intel Xeon).", "The learned potential PET-OMat, screening and relaxations of candidate slabs, 4 runs: from 4.0 min (at most 128 atoms, 1 face) to 15 min (at most 128 atoms, 12 faces) on 16 vCPUs (AMD EPYC), summing to 31 min.", "r²SCAN relaxation in a fixed cell, 6 runs (cell with vacuum): from 26 s (56 atoms, 9 k-points, 7 steps) to 63 s (84 atoms, 9 k-points, 9 steps) on 16 vCPUs (AMD EPYC), summing to 4.2 min.", "r²SCAN single point, 6 runs (cell with vacuum): from 16 s (56 atoms, 12 k-points) to 40 s (84 atoms, 8 k-points) on 16 vCPUs (AMD EPYC), summing to 2.7 min.", "r²SCAN single point, 6 runs: from 14 s (28 atoms, 48 k-points) to 45 s (56 atoms, 4 k-points, cell with vacuum) on 4 vCPUs (AMD EPYC), summing to 2.5 min.", "r²SCAN single point with band energies, 3 runs (84 atoms, cell with vacuum): from 61 s to 70 s (both of those: 12 k-points, bands at 16 k-points) on 16 vCPUs (AMD EPYC), summing to 3.3 min.", "r²SCAN single point with band energies, 2 runs (28 atoms, bands at 1 k-point): 13 s (24 k-points) and 18 s (36 k-points) on 4 vCPUs (AMD EPYC).", "HSE06 single point with band energies (28 atoms, 36 k-points, bands at 1 k-point): 28 s on 16 vCPUs (AMD EPYC).", "HSE06 single point, 3 runs (56 atoms, 4 k-points, cell with vacuum): 54 to 69 s each on 16 vCPUs (AMD EPYC), summing to 3.1 min.", "Together these used 12 vCPU-hours.", "These runs were for 3 cuts of its faces together."]}}